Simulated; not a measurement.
{"formula": "BaIn4", "space_group": "C2/m", "property": "Bader charges", "method": {"name": "r²SCAN, with Bader's analysis of the density", "program": "our DFT code", "known_error": "In our tests on over 100 crystals, our DFT code's and VASP's mean charges of an element differed by 0.01 e in the median, and by about 0.3 e at most, in perchlorates, where our DFT code's match a calculation with all the electrons."}, "notes": ["Sites are numbered by element in the order of the structure's list, and are given only where an element's atoms differ by 0.05 e or more.", "A Bader charge is not an oxidation state: in a salt it's usually smaller, and in an alloy it also counts how the atoms share the space.", "Our own script averages the atoms' charges, and gives any maximum of the density on a bond between two like atoms of a non-metal or metalloid to those atoms.", "Electrons between the atoms, as in an electride, count as an atom's unless the density has a maximum there."], "caution": "The crystal's structure or ground state is in some doubt; see the notes after the results.", "values": {"mean_charges_e": {"Ba": 1.2, "In": -0.3}, "charges_of_unlike_sites_e": {"In1": -0.27, "In2": -0.29, "In3": -0.4, "In4": -0.24}, "mean_basin_volumes_Å3": {"Ba": 28.7, "In": 30.1}}, "structure": {"cell": {"a": 12.446, "b": 5.224, "c": 10.155, "beta": 115.29}, "sites": [["Ba", "4i", 0.1666, 0, 0.2191], ["In", "4i", 0.1413, 0, 0.5607], ["In", "4i", 0.1607, 0, 0.8621], ["In", "4i", 0.4274, 0, 0.0824], ["In", "4i", 0.4322, 0, 0.5953]], "relaxed_in": "r²SCAN", "starting_structure": "a guess, made by putting other elements into another crystal's structure, and relaxing or resizing it with learned potentials"}, "ground_state": {"method": "r²SCAN", "program": "our DFT code", "energy_above_hull_meV_per_atom": 39, "magnetic_order": "none"}, "notes_on_the_results": {"notes": ["The remaining notes are on the crystal's structure and ground state.", "The crystal lies 39 meV per atom above another structure of this formula, one from the Materials Project in space group I4/mmm."]}, "run_times": {"this_property": ["Our DFT code, r²SCAN single point with Bader charges (10 atoms, 288 k-points): 13 s on 16 vCPUs (AMD EPYC)."]}}